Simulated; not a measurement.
{"formula": "HfO2", "space_group": "Pbca", "property": "spin–orbit splittings at the band edges", "method": {"name": "r²SCAN with spin–orbit coupling", "program": "dft", "known_error": "In our tests on 11 semiconductors with no atom heavier than tellurium, r²SCAN's split-off energies were typically 5% under the measured ones (in Carrier and Wei, arXiv:cond-mat/0403409), while its gaps are usually too narrow, and its spin splittings have had only one test against measurement (Sakano et al., arXiv:1205.3005)."}, "notes": ["The bands, and so the gap, were made self-consistent with spin–orbit coupling, with no atom moved.", "The crystal has an inversion, which with time reversal keeps every level twofold, so no band's spins are split.", "Coordinates of k are in the reciprocal axes of the conventional cell.", "The remaining notes are on the crystal's structure and ground state.", "The measured crystal that matches it was made under high pressure, and may be only metastable at normal pressure.", "A real form can lie above another if it is made at high pressure or temperature. DFT can also misrank two forms, as r²SCAN puts rutile above anatase, and hcp Co above bcc.", "The gap in r²SCAN is typically 20 to 30% too narrow, by our tests."], "values": {"r²SCAN_gap_without_the_coupling_eV": 4.83, "r²SCAN_gap_with_the_coupling_eV": 4.82, "valence_top_at": "Γ", "conduction_bottom_at": "near k = (0.36, 0, 0.2)", "valence_spin_splitting_meV": 0, "valence_spin_splitting_coefficient_α_eV_Å": 0, "conduction_spin_splitting_meV": 0, "conduction_spin_splitting_coefficient_α_eV_Å": 0}, "measured": ["Measured on HfO2 (phase not stated): band gap 5.6 eV.", "Measured on HfO2 (phase not stated): band gap 6.0 eV.", "Measured on HfO2 (phase not stated): band gap 5.8 eV."], "structure": {"cell": {"a": 5.063, "b": 10.012, "c": 5.23}, "sites": [["Hf", "8c", 0.2453, 0.1155, 0.0351], ["O", "8c", 0.0023, 0.0229, 0.7385], ["O", "8c", 0.1275, 0.7102, 0.3742]], "relaxed_in": "r²SCAN", "starting_structure": "a measured one from the Crystallography Open Database"}, "ground_state": {"method": "r²SCAN", "program": "dft", "energy_above_hull_meV_per_atom": 15, "magnetic_order": "none"}, "notes_on_the_results": {"notes": ["Without the coupling, neither edge is a threefold level that lies clear of the other bands, so no split-off energy is given.", "The remaining notes are on the crystal's structure and ground state.", "The crystal lies 15 meV per atom above another structure of this formula, a measured one (COD 1528988) in space group P2_1/c."]}, "run_times": {"this_property": ["r²SCAN+SOC single point with band energies (24 atoms, 48 k-points, with a search for the band edges): 23 min on 16 vCPUs (Intel Xeon)."]}}